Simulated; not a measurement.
{"title": "Diffusion of In through ordered TiAlN₂, by N vacancies", "series": ["Guests in ordered TiAlN₂, on the N site", "In in conducting nitrides, on a non-metal's site"], "method": "Plane-wave PAW DFT in our DFT code, in a neutral periodic cell of the ideal crystal, of fixed size, at 0 K, with no zero-point energy or spin–orbit coupling. The learned potential PET-OMat-S 1.0 proposed starting structures, and gives none of the values. r²SCAN relaxed them with quicker settings: a 2×2×2 k-mesh, a smearing of 0.2 eV, coarser grids, larger cores for a host's late metals, and plane waves that fade out around 390 eV. r²SCAN's energies are single points at those structures, on a 6×6×6 mesh (interpolated from a coarser one) with that cutoff at 510 eV and a search for lower electronic and magnetic states, and are extrapolated from a smearing of 0.1 eV to none. PBEsol, RPBE and optB86b-vdW gave single points on the coarse mesh, with spin only where r²SCAN has moments and with those structures stretched to each one's own lattice, and take r²SCAN's correction for the mesh.", "search": "The potential found 16 forms and tried 85 paths between them. r²SCAN then made 16 relaxations, screened the saddles that could matter by single points, and made 12 climbing-image elastic bands, from bent starts. No saddle's vibrations were calculated. The search allows one vacancy, within 5.1 Å of the guest, and at most one host atom on a wrong site, so it leaves out clusters of vacancies. This is diffusion through the perfect lattice, while in a real film grain boundaries are often much faster.", "definitions": "The migration barrier is the highest saddle of the lowest path found on which the guest can travel without end, over the defect's lowest form. The pair has to travel as a whole, so the vacancy must also get round the guest, or leave it and come back. A binding energy is positive where the two attract. The activation energies are the highest saddle over the lone guest on its site, with and without the cost of making the vacancy, and hold at low temperature while few guests are paired. But where a vacancy costs less than the binding energy, most guests on these sites are paired in equilibrium, so the one with equilibrium vacancies counts from the pair, and equals the migration barrier. Clusters aren't allowed for. A guest that prefers another sort of site has to pay that difference too. A removed host atom joins its own pure element (hexagonal close-packed Ti; face-centred cubic Al; N₂ gas), so energies for different sites aren't for one equilibrium. A relaxation volume is by how much the defect would swell the crystal at a fixed shape (which the bulk modulus also assumes), and directions are on the conventional cell's three axes.", "known_errors": "Against measurements, the main method's activation energies with equilibrium vacancies, taken at a pure element's chemical potential or midway between the two and not at these records' narrower limits, were 51% off on average (2.25 eV, and at worst 101% too high, for Mo in MoSi₂) for 10 cases in TiC, ZrC, NbC, NiAl, MoSi₂, TiSi₂, CoSi₂ and TiN, and 9 were too high. That misses our mark for the values. The other functionals erred alike. The cell's size and the search's limits explain a part. The rest, which wasn't tested, is probably that real samples are off stoichiometry, and diffuse by clusters of defects or along boundaries. So diffusion in a real film may be many decades faster. The barrier wasn't checked apart from the other terms. In tests, a final mesh 1.6 times as dense moved 9 barriers by 0.01 eV on average (0.4% of their size, and 0.03 eV at most), and 21 vacancies' formation energies by 0.03 eV on average (1.4% of their size, and 0.13 eV at most). Cells of twice the size moved 14 barriers by 0.09 eV on average (3.0% of their size, and 0.39 eV at most), and 12 vacancies' formation energies by 0.07 eV on average (2.3% of their size, and 0.29 eV at most). VASP in our DFT code's place moved 7 barriers by 0.01 eV on average (0.3% of their size, and 0.02 eV at most), and 4 vacancies' formation energies by 0.01 eV on average (0.3% of their size, and 0.02 eV at most). The search can miss a lower path or form. Of 53 routes that a test searched again, twice as hard and with other potentials, 4 ended with a saddle or a resting form over 0.1 eV lower, and 2 with one that much higher, by up to 23% of the barrier. Binding energies are less sure in proportion. The denser mesh moved 7 of them by 0.03 eV on average (9% of their size, and 0.06 eV at most), and the larger cells moved 10 by 0.04 eV (10%, and 0.14 eV at most).", "doubts": ["Some of these results are doubtful; see the notes after them."], "host": {"name": "ordered TiAlN₂", "structure": "rock salt with its two metals in the γ-LiFeO₂ order, as a model of the random alloy", "space_group": "I4_1/amd (141)", "r²SCAN lattice constants, Å": [4.155, 4.155, 8.316], "r²SCAN bulk modulus, GPa": 278, "supercell": "128 sites, at least 11.75 Å from their images", "formation energy, eV per atom": {"r²SCAN": -1.56, "PBEsol": -1.51, "RPBE": -1.14, "optB86b-vdW": -1.54}, "r²SCAN mean Bader charges, e": {"Ti": 1.85, "Al": 2.54, "N": -2.19}}, "values": {"migration barrier, eV": {"r²SCAN": 3.62, "PBEsol": 3.36, "RPBE": 3.16, "optB86b-vdW": 3.42}, "vacancy's formation energy, eV": {"against pure N": {"r²SCAN": 4.14, "PBEsol": 3.79, "RPBE": 3.1, "optB86b-vdW": 3.96}}, "activation energy with equilibrium vacancies, eV": {"against pure N": {"r²SCAN": 5.92, "PBEsol": 5.85, "RPBE": 4.72, "optB86b-vdW": 5.91}}, "binding energy of the lowest pair, eV": {"r²SCAN": 1.85, "PBEsol": 1.31, "RPBE": 1.54, "optB86b-vdW": 1.47}, "activation energy at a fixed concentration of vacancies, eV": {"r²SCAN": 1.78, "PBEsol": 2.06, "RPBE": 1.62, "optB86b-vdW": 1.95}, "r²SCAN binding energy of a pair 5.09 Å apart, partly with the quicker settings, eV": 0.0, "the path's highest hop that moves the guest": {"in which": "the guest moves 2.34 Å", "its top over the lowest pair, eV": {"r²SCAN": 1.89, "PBEsol": 1.53, "RPBE": 1.59, "optB86b-vdW": 1.65}}, "directions": "That barrier is for travel along [0 1 0] or any equivalent. A vacancy that goes further than 5.1 Å from the guest wasn't tried, and might open more directions at that barrier.", "migration barrier in all three dimensions (an upper bound), eV": {"r²SCAN": 3.7, "PBEsol": 3.36, "RPBE": 3.19, "optB86b-vdW": 3.42}, "agreement": "r²SCAN, PBEsol, RPBE and optB86b-vdW put the migration barrier from 3.16 to 3.62 eV, a spread of 13% of r²SCAN's value."}, "rates": {"about": "Each is log₁₀ of a rate in s⁻¹, as ν exp(−E/kT) with that functional's energy. ν is 11 THz, the frequency in a sine-shaped well of the limiting hop's r²SCAN height, length and mass. That leaves out the entropy and the number of equivalent hops, which can add two or more decades, and an error of 0.1 eV is 0.75 decades at 400 °C.", "one pair's passages over the highest saddle": {"100 °C": {"r²SCAN": -35.9, "PBEsol": -32.4, "RPBE": -29.6, "optB86b-vdW": -33.2}, "400 °C": {"r²SCAN": -14.1, "PBEsol": -12.1, "RPBE": -10.6, "optB86b-vdW": -12.6}, "800 °C": {"r²SCAN": -4.0, "PBEsol": -2.8, "RPBE": -1.8, "optB86b-vdW": -3.0}}}, "the lowest form, in r²SCAN": {"form": "The guest is on a site of N, 0.49 Å from its centre. Empty site: N (2.3 Å from the guest).", "guest's nearest atoms' distances, Å": {"Al": [2.27, 2.27, 2.61], "Ti": [2.38, 2.44, 2.57, 2.8, 2.94], "N": [2.82, 2.84, 2.92]}, "guest's Bader charge, e": -1.77, "guest's Bader volume, Å³": 21.6, "guest's moment, μB": -0.01, "relaxation volume, Å³": 22.6, "atoms around the guest (x y z from it, Å)": "Al 0.29 -0.68 2.15; Al 0.25 2.17 -0.60; Ti -2.29 -0.46 -0.46; Ti 2.36 -0.46 -0.40; Ti 0.08 -0.42 -2.53; Al 0.08 -2.58 -0.36; Ti -1.73 1.56 1.56; N -2.17 1.73 -0.54; N -2.13 -0.47 1.82; N 2.26 1.76 -0.54; Ti 1.89 1.58 1.59; N 2.25 -0.49 1.88; N 0.08 1.75 -2.44; N 0.09 -2.54 1.67; N -2.04 -2.50 -0.47; N -2.01 -0.41 -2.57; N 2.19 -2.50 -0.46; N 2.16 -0.40 -2.55; N 0.08 -2.48 -2.35"}, "the highest saddle, in r²SCAN": {"on a hop in which": "an atom of N moves 3.21 Å", "guest's nearest atoms' distances, Å": {"N": [2.16], "Al": [2.33, 2.37, 2.6], "Ti": [2.38, 2.54, 2.68]}, "guest's Bader charge, e": -1.18, "guest's Bader volume, Å³": 20.3, "guest's moment, μB": 0.0, "relaxation volume, Å³": 28.1, "atoms around the guest (x y z from it, Å)": "N -0.40 -0.62 -2.03; Al 0.49 -2.16 0.71; Al 0.66 0.80 -2.13; Ti -2.22 0.39 0.76; Ti 2.46 0.37 0.50; Al 0.26 2.54 0.50; Ti 0.25 0.35 2.64; N -2.07 -1.78 0.70; Ti -1.78 -1.70 -1.39; N 0.27 2.53 -1.55; N 2.44 0.42 -1.76; Ti 2.12 -1.68 -1.50; N 2.44 -1.80 0.66; N 0.24 -1.78 2.55; N -1.90 2.42 0.63; N -1.84 0.34 2.75; Ti -1.87 2.40 -1.55; N 2.34 2.43 0.60; N 0.24 2.43 2.48"}, "path": {"about": "Energies here are r²SCAN's with the quicker settings, over form A, which is the lowest with the final ones. These hops can be repeated without end, and each round advances the guest by 2.08 Å along [0 1 0] on average.", "forms": {"A": {"energy, eV": 0.0, "form": "The guest is on a site of N, 0.49 Å from its centre. Empty site: N (2.3 Å from the guest)."}, "B": {"energy, eV": 0.41, "form": "The guest is on a site of N, 0.44 Å from its centre. Empty site: N (2.5 Å from the guest)."}, "C": {"energy, eV": 1.29, "form": "The guest is on a site of N, 0.19 Å from its centre. Empty site: N (2.8 Å from the guest)."}}, "hops": [{"from": "A", "to": "B", "in which": "an atom of N moves 3.21 Å", "top, eV": 3.67}, {"from": "B", "to": "C", "in which": "the guest moves 2.34 Å", "top, eV": 1.96}, {"from": "C", "to": "B", "in which": "the guest moves 2.34 Å", "top, eV": 1.96}, {"from": "B", "to": "A", "in which": "an atom of N moves 3.21 Å", "top, eV": 3.67}, {"from": "A", "to": "A", "in which": "the guest moves 1.85 Å", "top, eV": 0.42}]}, "notes_on_the_results": {"doubts": ["A host atom's hop limits the path, and atoms can take wrong sites well under its top. Cycles with two host atoms on wrong sites weren't tried, so the barrier is an upper bound."]}, "run_times": ["r²SCAN relaxation of the perfect supercell, in our DFT code (128 atoms): 61 s on 16 vCPUs (AMD EPYC).", "r²SCAN single points at the full cutoff, on the fine mesh with a search for lower electronic states, and on the coarse mesh, in our DFT code, 2 runs (127 to 128 atoms): 960 to 1,826 s each on 16 vCPUs (AMD EPYC).", "single points in PBEsol, RPBE, optB86b-vdW, in our DFT code, 2 runs (127 to 128 atoms): 66 to 77 s each on 8 vCPUs (AMD EPYC).", "relaxations of a reference crystal or molecule in each functional, in our DFT code, 10 runs (1 to 8 atoms): 6 to 107 s each on 8 vCPUs (AMD EPYC, Intel Xeon).", "a search for forms and paths with the learned potential PET-OMat-S 1.0, which only proposes structures (127 atoms): 1,653 s on 8 vCPUs (AMD EPYC).", "a stretch of the search for the lowest path, which is many r²SCAN relaxations and elastic bands, in our DFT code (127 atoms): 357 s on one H100.", "r²SCAN single points at the full cutoff, on the fine mesh with a search for lower electronic states, and on the coarse mesh, in our DFT code, 5 runs (127 to 128 atoms): 41 to 77 s each on one H100.", "single points in PBEsol, RPBE, optB86b-vdW, in our DFT code, 2 runs (127 to 128 atoms): 19 to 39 s each on one H100.", "a search for single sites' forms with the learned potential PET-OMat-S 1.0, which only proposes structures, 2 runs (127 to 128 atoms): 102 to 343 s each on 4 vCPUs (AMD EPYC, Intel Xeon).", "r²SCAN relaxations of one site, in our DFT code, 2 runs (127 to 128 atoms): 55 to 102 s each on 8 vCPUs (AMD EPYC)."]}